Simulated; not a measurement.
{"material": "amorphous SiO₂/largely crystalline HfO₂ with an oxide layer of 50% B and 50% Zr", "family": "dipole layers between amorphous silica and largely crystalline hafnia", "design": {"dopant": "B", "codopant": "Zr", "share": 50}, "added_cations_1e14_per_cm2": {"B": 3.63, "Zr": 3.63}, "method": "Learned potentials made this structure. NEP89 quenched the two films, and PET-MAD relaxed them, and then, with every mass set to 25 u, melted the middle of the stack at 5000 K, held it at 3200 K for 4.5 ps, cooled it to 1400 K in 9 ps and then to 100 K, and relaxed it. r²SCAN at 500 eV (PAW, Γ point, dipole correction) then relaxed it for up to 12 steps, towards 0.12 eV/Å. Atoms tagged 0 stayed where the potentials put them, and those tagged 2 moved as one body. The undoped stacks' and crystalline oxides' values were calculated beforehand in the DFT code, with the same PAW files. A threshold shift is the vacuum step of a blank, which is the same stack with a layer of HfO₂, less this stack's.", "check_against_measurements": "This method missed its check: for six elements, differences between mean shifts were 0.32 V off, where 0.25 was allowed and predicting no change gives 0.44. That supports a large change's direction, and not its size. The other quantities are unchecked. No measured shift was compared for B. No measured shift was compared for Zr.", "limits": "There is no silicon channel, gate metal or fixed charge, and the layer was put at the interface by hand. The potentials have no explicit long-range electrostatics. PET-MAD's energies favour large dipoles more than r²SCAN's do, so it probably exaggerates differences between layers. The slab's free faces can set its gap. The melt's height is fixed by an assumed volume for each oxide, which the added thickness mostly repeats.", "note": "This is one small glass. Its step scatters from glass to glass by 0.6 to 1.2 V, depending on the layer, so only the mean of many is a prediction. A state's shares are as the DFT code divides it among the atoms, and another division would give other shares.", "zero_of_the_shifts": "The blank only adds HfO₂ to HfO₂, which should shift nothing, yet its vacuum step lies 0.26 ± 0.05 V from that of the stack with no layer, for an unknown cause. So the zero of these shifts is unsure by about that much, and those from the blank were mostly more negative than the measured ones. This layer's mean shift is negative from the blank and positive from the stack with no layer, so the calculation doesn't show which way it moves a threshold.", "threshold_shift_of_all_cells_V": {"mean": -0.126, "standard_error": 0.064, "cells": 127, "mean_from_the_stack_with_no_layer": 0.138}, "r2SCAN": {"vacuum_step_hafnia_less_silica_eV": -2.445, "slab_gap_eV": 3.823, "highest_filled_state_shares": {"O": 0.96, "Si": 0.03, "Hf": 0.0, "B": 0.0, "Zr": 0.01}, "lowest_empty_state_shares": {"O": 0.33, "Si": 0.02, "Hf": 0.04, "B": 0.01, "Zr": 0.6}, "threshold_shift_V": 0.501, "largest_force_left_eV_per_angstrom": 0.113, "dopants": {"B": {"effective_coordination_number": 3.1, "oxygen_bond_angstrom": 1.391, "share_of_its_oxygens_on_Si": 0.31, "share_of_its_oxygens_on_Hf": 0.62}, "Zr": {"effective_coordination_number": 4.67, "oxygen_bond_angstrom": 2.033, "share_of_its_oxygens_on_Si": 0.55, "share_of_its_oxygens_on_Hf": 0.35}}, "Si_O_Si_bridges": 39, "oxygens_on_one_Si": 18, "O_O_bonds": 0}, "structure_from_the_learned_potentials": {"cell_angstrom": [10.5, 10.5, 29.0], "elements": "O O O O O Si Si O Si Si Si Si O O O O O O Si O O O Si O Si Si O Si Si O O O O O O Si O O O O Si O O O O Si Si Si O O O Si Si Si O O O O O O O Si O O O Si O O Si Si O O Hf Hf O Hf Hf O Hf O O O O O Hf O O O O Hf O O Hf Hf Hf Hf Hf O Hf O O Hf Hf O O O O O O O O Hf O O Hf O Hf O O O O O Hf O O Hf O O O O O Hf O O O O Hf O Hf O O O Hf O O O O O O O B Zr O B O O O Zr Zr Zr O B O O B O", "tags": "1110001010101101001111000100110001011100111010110101001111011100011100002121211222111211111221211111222121112222222222212111111221222111211212221111111111111111111111", "positions_angstrom": [[7.202, 0.588, 9.729], [1.476, 7.64, 10.113], [10.12, 6.617, 13.642], [3.056, 2.138, 5.419], [9.836, 2.84, 7.712], [6.588, 8.017, 8.669], [9.192, 6.104, 12.336], [6.633, 6.939, 7.464], [2.874, 8.233, 9.524], [5.746, 5.693, 6.976], [4.016, 5.287, 12.866], [9.728, 3.36, 6.158], [9.459, 10.099, 10.681], [1.122, 4.512, 13.823], [7.892, 8.933, 8.514], [2.349, 0.113, 11.226], [4.562, 0.267, 6.586], [6.863, 2.815, 7.652], [6.256, 6.98, 11.744], [0.879, 2.551, 12.26], [7.115, 1.9, 12.014], [6.385, 7.425, 10.191], [1.737, 2.535, 6.253], [1.404, 1.349, 7.329], [3.181, 6.99, 6.832], [0.658, 6.218, 10.154], [0.522, 5.616, 8.661], [4.098, 9.515, 7.453], [7.343, 9.588, 16.363], [3.66, 9.852, 13.319], [2.936, 9.624, 8.605], [5.341, 8.984, 8.342], [10.031, 4.957, 6.283], [7.462, 4.034, 18.129], [1.696, 6.51, 6.431], [1.537, 3.99, 12.298], [3.804, 8.564, 10.852], [0.701, 9.593, 17.926], [3.284, 7.019, 8.467], [5.412, 4.876, 8.338], [3.773, 10.022, 11.62], [0.528, 1.723, 9.79], [5.278, 5.67, 11.907], [1.871, 3.975, 7.021], [3.169, 4.051, 12.273], [6.883, 3.196, 6.057], [10.288, 8.866, 16.745], [0.428, 5.679, 14.716], [3.531, 8.483, 6.33], [10.095, 7.436, 17.462], [0.426, 2.668, 5.297], [5.991, 7.602, 14.505], [5.512, 3.273, 8.452], [0.095, 1.511, 8.284], [9.769, 6.587, 10.9], [7.733, 6.744, 12.34], [1.222, 5.049, 11.116], [9.019, 4.511, 12.493], [6.562, 4.777, 5.928], [5.04, 0.435, 11.271], [5.474, 1.709, 19.572], [8.53, 10.214, 9.346], [9.449, 0.382, 8.187], [4.343, 6.039, 6.252], [8.344, 2.953, 5.449], [6.255, 1.401, 10.748], [5.606, 2.684, 9.954], [5.724, 7.994, 12.928], [0.892, 5.282, 7.123], [4.426, 1.811, 6.21], [4.299, 2.592, 7.633], [5.72, 2.302, 5.362], [7.342, 1.722, 23.273], [0.376, 3.01, 19.489], [2.089, 0.579, 23.692], [0.395, 8.188, 19.538], [3.842, 1.729, 23.273], [5.6, 9.404, 19.991], [0.142, 2.877, 15.845], [2.086, 5.832, 23.7], [0.339, 2.982, 21.694], [9.089, 8.272, 23.642], [5.522, 6.862, 19.808], [6.472, 6.1, 14.778], [5.582, 0.18, 18.24], [5.594, 0.578, 23.696], [0.5, 4.834, 18.346], [2.142, 3.638, 16.175], [2.078, 9.264, 20.118], [7.37, 2.744, 19.617], [7.603, 0.795, 18.797], [0.337, 5.508, 21.886], [3.837, 6.982, 23.27], [2.348, 0.334, 17.45], [9.09, 9.64, 22.164], [5.629, 5.344, 18.294], [7.204, 7.932, 19.538], [9.283, 2.227, 14.61], [9.035, 5.481, 18.322], [9.012, 9.631, 19.883], [9.087, 5.83, 23.703], [0.339, 1.725, 23.273], [5.591, 9.643, 22.167], [3.113, 6.641, 13.17], [5.589, 5.834, 23.7], [6.827, 8.977, 17.808], [7.293, 6.509, 18.01], [3.76, 4.122, 18.053], [7.342, 0.257, 21.875], [5.589, 3.021, 23.647], [9.09, 3.017, 23.656], [2.088, 9.646, 22.164], [2.086, 8.274, 23.636], [0.338, 8.234, 21.683], [7.34, 6.979, 23.272], [0.338, 0.26, 21.878], [9.089, 4.389, 22.181], [7.349, 2.98, 21.694], [5.586, 8.275, 23.642], [5.461, 4.508, 16.359], [3.84, 8.234, 21.684], [1.012, 0.883, 15.806], [3.719, 2.792, 19.556], [1.9, 6.939, 19.164], [6.672, 3.747, 14.495], [4.01, 3.082, 15.888], [3.134, 10.021, 15.531], [7.344, 8.229, 21.686], [3.838, 5.507, 21.887], [4.051, 1.586, 17.354], [3.843, 0.26, 21.88], [5.589, 4.395, 22.178], [2.091, 3.02, 23.648], [5.599, 4.148, 19.989], [9.105, 4.158, 20.003], [3.965, 6.646, 17.874], [0.338, 6.981, 23.27], [0.625, 0.022, 13.536], [3.764, 8.044, 19.503], [9.088, 0.574, 23.694], [2.029, 1.645, 19.017], [7.341, 5.506, 21.886], [2.086, 4.393, 22.176], [3.841, 2.982, 21.691], [10.161, 2.492, 17.655], [4.491, 4.676, 14.325], [6.424, 0.407, 16.376], [1.658, 6.468, 15.593], [10.014, 4.898, 15.816], [9.12, 6.953, 19.763], [8.712, 0.453, 19.525], [2.806, 8.007, 14.57], [3.903, 1.556, 14.525], [5.886, 4.826, 14.98], [9.317, 1.565, 20.027], [3.786, 9.567, 18.112], [0.705, 9.025, 15.373], [2.258, 5.516, 17.6], [8.023, 3.035, 13.353], [0.516, 0.713, 11.49], [4.551, 7.767, 15.272], [3.611, 0.248, 14.459], [8.96, 9.731, 16.465], [7.074, 8.628, 15.105], [0.749, 10.399, 14.826], [2.122, 3.994, 20.119]]}, "structure_after_r2SCAN": {"cell_angstrom": [10.5, 10.5, 29.0], "elements": "O O O O O Si Si O Si Si Si Si O O O O O O Si O O O Si O Si Si O Si Si O O O O O O Si O O O O Si O O O O Si Si Si O O O Si Si Si O O O O O O O Si O O O Si O O Si Si O O Hf Hf O Hf Hf O Hf O O O O O Hf O O O O Hf O O Hf Hf Hf Hf Hf O Hf O O Hf Hf O O O O O O O O Hf O O Hf O Hf O O O O O Hf O O Hf O O O O O Hf O O O O Hf O Hf O O O Hf O O O O O O O B Zr O B O O O Zr Zr Zr O B O O B O", "tags": "1110001010101101001111000100110001011100111010110101001111011100011100002121211222111211111221211111222121112222222222212111111221222111211212221111111111111111111111", "positions_angstrom": [[7.156, 0.592, 9.603], [1.432, 7.686, 10.08], [10.01, 6.64, 13.536], [3.056, 2.138, 5.419], [9.836, 2.84, 7.712], [6.588, 8.017, 8.669], [9.116, 6.122, 12.203], [6.633, 6.939, 7.464], [2.85, 8.229, 9.495], [5.746, 5.693, 6.976], [3.89, 5.239, 12.735], [9.728, 3.36, 6.158], [9.406, 10.122, 10.662], [0.926, 4.471, 13.805], [7.892, 8.933, 8.514], [2.344, 0.14, 11.131], [4.562, 0.267, 6.586], [6.863, 2.815, 7.652], [6.148, 6.882, 11.644], [0.662, 2.575, 12.214], [7.17, 1.784, 11.899], [6.349, 7.376, 10.136], [1.737, 2.535, 6.253], [1.404, 1.349, 7.329], [3.181, 6.99, 6.832], [0.586, 6.289, 10.118], [0.522, 5.616, 8.661], [4.098, 9.515, 7.453], [7.368, 9.612, 16.032], [3.649, 9.827, 13.196], [2.936, 9.624, 8.605], [5.341, 8.984, 8.342], [10.031, 4.957, 6.283], [7.528, 3.996, 17.773], [1.696, 6.51, 6.431], [1.355, 3.999, 12.249], [3.779, 8.536, 10.814], [0.651, 9.577, 17.65], [3.284, 7.019, 8.467], [5.412, 4.876, 8.338], [3.754, 10.017, 11.519], [0.541, 1.777, 9.772], [5.129, 5.601, 11.743], [1.871, 3.975, 7.021], [2.988, 3.994, 12.238], [6.883, 3.196, 6.057], [10.262, 8.874, 16.448], [0.31, 5.737, 14.637], [3.531, 8.483, 6.33], [10.054, 7.437, 17.106], [0.426, 2.668, 5.297], [5.917, 7.601, 14.353], [5.512, 3.273, 8.452], [0.095, 1.511, 8.284], [9.676, 6.712, 10.8], [7.603, 6.606, 12.272], [1.101, 5.15, 11.147], [9.088, 4.518, 12.249], [6.562, 4.777, 5.928], [5.036, 0.402, 11.181], [5.569, 1.687, 19.279], [8.5, 10.224, 9.311], [9.449, 0.382, 8.187], [4.343, 6.039, 6.252], [8.344, 2.953, 5.449], [6.237, 1.368, 10.662], [5.592, 2.694, 9.958], [5.601, 7.919, 12.78], [0.892, 5.282, 7.123], [4.426, 1.811, 6.21], [4.299, 2.592, 7.633], [5.72, 2.302, 5.362], [7.426, 1.702, 22.918], [0.434, 3.036, 19.187], [2.173, 0.558, 23.337], [0.432, 8.124, 19.203], [3.925, 1.708, 22.917], [5.696, 9.38, 19.662], [0.177, 2.873, 15.573], [2.17, 5.812, 23.345], [0.422, 2.961, 21.339], [9.173, 8.251, 23.287], [5.628, 6.838, 19.479], [6.398, 6.127, 14.713], [5.654, 0.161, 17.952], [5.678, 0.558, 23.341], [0.566, 4.898, 18.128], [2.159, 3.649, 15.989], [2.155, 9.303, 19.732], [7.478, 2.723, 19.269], [7.685, 0.779, 18.444], [0.42, 5.487, 21.53], [3.92, 6.962, 22.915], [2.377, 0.23, 17.327], [9.173, 9.619, 21.808], [5.727, 5.306, 17.976], [7.322, 7.893, 19.187], [9.233, 2.238, 14.471], [9.093, 5.407, 17.854], [9.057, 9.604, 19.548], [9.17, 5.81, 23.348], [0.422, 1.704, 22.918], [5.674, 9.623, 21.812], [3.003, 6.598, 13.029], [5.672, 5.814, 23.344], [6.914, 8.967, 17.476], [7.367, 6.48, 17.669], [3.879, 4.065, 17.736], [7.425, 0.236, 21.52], [5.672, 3.0, 23.292], [9.174, 2.996, 23.3], [2.172, 9.625, 21.809], [2.17, 8.253, 23.281], [0.422, 8.213, 21.328], [7.423, 6.959, 22.917], [0.422, 0.24, 21.522], [9.172, 4.369, 21.826], [7.432, 2.959, 21.339], [5.669, 8.254, 23.287], [5.601, 4.319, 16.088], [3.924, 8.214, 21.329], [1.018, 0.904, 15.668], [3.796, 2.731, 19.216], [1.994, 6.952, 18.857], [6.678, 3.88, 14.028], [4.025, 3.053, 15.685], [3.1, 10.044, 15.38], [7.428, 8.208, 21.331], [3.922, 5.486, 21.532], [4.049, 1.54, 17.176], [3.926, 0.24, 21.525], [5.673, 4.374, 21.822], [2.175, 2.999, 23.292], [5.698, 4.123, 19.658], [9.147, 4.129, 19.671], [4.048, 6.579, 17.581], [0.421, 6.961, 22.914], [0.674, 0.075, 13.399], [3.864, 7.993, 19.178], [9.172, 0.553, 23.338], [2.033, 1.645, 18.762], [7.425, 5.486, 21.531], [2.17, 4.372, 21.821], [3.925, 2.962, 21.335], [10.115, 2.634, 17.384], [4.431, 4.684, 14.185], [6.437, 0.418, 16.068], [1.591, 6.473, 15.439], [9.882, 4.962, 15.74], [9.209, 6.925, 19.404], [8.781, 0.428, 19.184], [2.758, 8.014, 14.38], [3.915, 1.541, 14.33], [5.887, 4.806, 14.739], [9.405, 1.525, 19.694], [3.898, 9.497, 17.808], [0.761, 9.035, 15.143], [2.336, 5.445, 17.386], [8.087, 3.03, 13.099], [0.49, 0.701, 11.409], [4.49, 7.81, 15.127], [3.604, 0.238, 14.308], [8.985, 9.773, 16.081], [7.056, 8.639, 14.803], [0.804, 10.432, 14.682], [2.238, 4.024, 19.744]]}, "run_times": ["melt and quench of 2 cells with the learned potential PET-MAD, 64 runs (166 atoms): 2,030 to 6,661 s each on 4 vCPUs (AMD EPYC, Intel Xeon).", "r²SCAN relaxation, 127 runs (166 atoms): 93 to 760 s each on 16 vCPUs (AMD EPYC, Intel Xeon).", "HSE06 single point, 4 runs (166 atoms): 392 to 608 s each on 16 vCPUs (AMD EPYC)."]}